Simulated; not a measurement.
{"material": "amorphous SiO₂/largely crystalline HfO₂ with an oxide layer of Tm", "family": "dipole layers between amorphous silica and largely crystalline hafnia", "design": {"dopant": "Tm", "codopant": null, "share": 50}, "added_cations_1e14_per_cm2": {"Tm": 7.26}, "method": "Learned potentials made this structure. NEP89 quenched the two films, and PET-MAD relaxed them, and then, with every mass set to 25 u, melted the middle of the stack at 5000 K, held it at 3200 K for 4.5 ps, cooled it to 1400 K in 9 ps and then to 100 K, and relaxed it. r²SCAN in our DFT code at 500 eV (PAW, Γ point, dipole correction) then relaxed it for up to 12 steps, towards 0.12 eV/Å. Atoms tagged 0 stayed where the potentials put them, and those tagged 2 moved as one body. The undoped stacks' and crystalline oxides' values were calculated beforehand in our DFT code, with the same PAW files. A threshold shift is the vacuum step of a blank, which is the same stack with a layer of HfO₂, less this stack's. The learned potential is poor for open 4f shells, so it melted Lu in place of Tm, and only the DFT relaxation tells the two apart. There Tm is trivalent, with its 4f electrons held in the core, so their levels are left out of the gap.", "check_against_measurements": "This method missed its check: for six elements, differences between mean shifts were 0.32 V off, where 0.25 was allowed and predicting no change gives 0.44. That supports a large change's direction, and not its size. The other quantities are unchecked. No measured shift was compared for Tm.", "limits": "There is no silicon channel, gate metal or fixed charge, and the layer was put at the interface by hand. The potentials have no explicit long-range electrostatics. PET-MAD's energies favour large dipoles more than r²SCAN's do, so it probably exaggerates differences between layers. The slab's free faces can set its gap. The melt's height is fixed by an assumed volume for each oxide, which the added thickness mostly repeats.", "note": "This is one small glass. Its step scatters from glass to glass by 0.6 to 1.2 V, depending on the layer, so only the mean of many is a prediction. A state's shares are as our DFT code divides it among the atoms, and another division would give other shares.", "caution": "Some of these results are doubtful; see the notes after them.", "zero_of_the_shifts": "The blank only adds HfO₂ to HfO₂, which should shift nothing, yet its vacuum step lies 0.26 ± 0.05 V from that of the stack with no layer, for an unknown cause. So the zero of these shifts is unsure by about that much, and those from the blank were mostly more negative than the measured ones.", "threshold_shift_of_all_cells_V": {"mean": -0.266, "standard_error": 0.083, "cells": 126, "mean_from_the_stack_with_no_layer": -0.01}, "r2SCAN": {"vacuum_step_hafnia_less_silica_eV": -0.886, "slab_gap_eV": 4.048, "highest_filled_state_shares": {"O": 0.95, "Si": 0.01, "Hf": 0.0, "Tm": 0.04}, "lowest_empty_state_shares": {"O": 0.41, "Si": 0.0, "Hf": 0.59, "Tm": 0.0}, "threshold_shift_V": -0.08, "largest_force_left_eV_per_angstrom": 0.104, "dopants": {"Tm": {"effective_coordination_number": 5.06, "oxygen_bond_angstrom": 2.201, "share_of_its_oxygens_on_Si": 0.38, "share_of_its_oxygens_on_Hf": 0.62}}, "Si_O_Si_bridges": 42, "oxygens_on_one_Si": 12, "O_O_bonds": 0}, "HSE06_on_that_structure": {"vacuum_step_hafnia_less_silica_eV": -0.972, "slab_gap_eV": 5.083}, "structure_from_the_learned_potentials": {"cell_angstrom": [10.5, 10.5, 29.0], "elements": "O Si Si Si O O O Si O O O O O O O Si O O Si Si O O Si O O Si O O Si O Si O Si O Si O O O Si O O O O O Si Si O O O Si O O O O Si O O Si O O O O O Si O Si O Si Si Si O O O O Hf O O O Hf Hf O Hf O Hf Hf O O Hf O O O O Hf O O O O Hf Hf O O O Hf O O Hf O O O O Hf O Hf Hf O O Hf Hf Hf O O O O O O O O O Hf O O Hf Hf Hf Hf O O O O Hf O O O O O Tm O Tm O Tm Tm O Tm O O Tm O O Tm O O O O Tm", "tags": "00010101100101010011101101110001011110000001000010010101011110101100010112121211111222221212111212222222112122211212121121221211112122121122211111111111111111111111", "positions_angstrom": [[7.743, 0.365, 5.484], [9.655, 6.299, 8.103], [7.18, 1.645, 6.36], [8.589, 6.75, 11.046], [1.966, 5.513, 5.687], [2.922, 3.936, 9.72], [10.245, 7.582, 7.318], [1.871, 9.036, 10.175], [0.652, 10.071, 10.516], [6.762, 8.245, 5.29], [7.498, 1.3, 7.938], [9.59, 1.846, 10.259], [8.402, 5.485, 7.453], [3.35, 10.431, 15.66], [0.429, 5.288, 8.025], [2.492, 1.246, 15.199], [3.124, 0.401, 6.711], [3.268, 7.054, 7.449], [0.982, 6.603, 12.027], [3.173, 4.375, 11.266], [5.802, 9.311, 11.889], [9.973, 4.476, 5.733], [5.917, 5.207, 10.496], [8.217, 8.276, 11.396], [5.882, 6.712, 7.278], [8.449, 4.493, 15.333], [8.096, 0.154, 12.458], [7.252, 10.398, 10.059], [1.796, 0.036, 7.581], [5.55, 1.588, 6.16], [4.544, 6.226, 8.036], [1.312, 7.639, 10.793], [3.195, 3.532, 8.127], [9.128, 6.732, 9.531], [2.646, 1.632, 12.257], [3.231, 3.162, 12.42], [6.546, 2.44, 12.385], [1.057, 1.199, 8.475], [6.973, 10.341, 8.487], [4.412, 6.795, 5.151], [4.245, 4.676, 7.653], [9.366, 8.758, 5.299], [4.045, 2.17, 8.236], [1.964, 5.334, 11.705], [7.913, 9.271, 5.879], [8.308, 4.665, 6.056], [7.144, 5.593, 5.252], [2.264, 9.379, 8.626], [1.635, 1.81, 11.036], [2.872, 6.86, 5.871], [5.365, 10.351, 8.129], [5.026, 6.271, 9.58], [7.734, 9.245, 7.528], [3.379, 9.201, 10.721], [6.051, 6.814, 5.666], [1.972, 1.104, 13.629], [7.751, 3.126, 6.03], [7.352, 9.603, 11.554], [8.164, 6.094, 15.445], [10.104, 4.346, 15.137], [7.447, 3.67, 14.417], [1.903, 3.441, 7.115], [7.197, 5.931, 11.238], [0.908, 4.65, 6.592], [6.502, 3.892, 9.806], [4.212, 9.618, 12.026], [0.64, 10.018, 6.61], [0.274, 8.526, 6.119], [4.538, 0.976, 7.278], [0.5, 1.148, 10.046], [1.712, 7.989, 5.481], [4.714, 4.884, 11.61], [5.941, 0.387, 20.269], [2.157, 5.851, 22.028], [9.342, 10.0, 16.06], [10.13, 2.356, 21.821], [3.606, 8.839, 13.241], [2.158, 9.351, 22.031], [5.089, 2.276, 19.622], [4.926, 6.156, 19.643], [8.45, 3.804, 16.848], [9.065, 2.182, 20.004], [9.181, 9.626, 17.951], [3.623, 9.35, 23.428], [6.288, 0.607, 22.326], [7.403, 2.358, 22.029], [4.875, 5.856, 21.844], [6.288, 7.605, 22.327], [7.434, 9.686, 15.586], [4.918, 0.604, 23.801], [6.277, 5.944, 18.028], [7.734, 4.107, 23.845], [10.493, 9.409, 19.577], [3.507, 0.894, 19.379], [7.253, 2.247, 19.193], [7.4, 9.357, 22.031], [8.871, 7.774, 19.733], [3.623, 2.35, 23.428], [8.88, 2.355, 23.409], [10.172, 7.606, 23.776], [7.732, 0.608, 23.844], [10.129, 5.854, 21.821], [3.622, 5.85, 23.426], [4.875, 9.356, 21.845], [8.801, 0.253, 20.156], [10.446, 2.736, 16.518], [2.475, 7.6, 23.845], [3.6, 5.835, 18.159], [2.475, 4.1, 23.844], [4.919, 7.602, 23.802], [1.044, 0.6, 22.309], [3.34, 2.616, 15.282], [1.757, 2.482, 19.301], [1.043, 4.1, 22.306], [0.94, 0.68, 20.206], [2.475, 0.6, 23.849], [7.118, 4.087, 18.337], [8.88, 5.854, 23.409], [5.43, 10.029, 16.005], [10.172, 2.115, 18.387], [10.174, 4.102, 23.777], [5.905, 4.276, 20.157], [10.171, 0.605, 23.777], [4.919, 4.104, 23.803], [0.884, 7.487, 20.176], [4.876, 2.357, 21.845], [5.701, 1.249, 14.888], [0.183, 6.201, 17.919], [1.996, 7.18, 18.265], [6.054, 7.78, 20.18], [2.158, 2.349, 22.031], [9.83, 6.054, 19.733], [1.043, 7.601, 22.307], [8.879, 9.355, 23.409], [4.349, 9.62, 19.735], [7.402, 5.856, 22.03], [1.676, 3.343, 17.428], [0.092, 8.706, 15.317], [7.733, 7.605, 23.843], [6.288, 4.106, 22.327], [10.128, 9.355, 21.821], [0.815, 3.981, 20.216], [8.662, 4.399, 19.636], [3.468, 3.457, 19.403], [1.108, 1.155, 16.031], [7.577, 1.447, 14.015], [9.161, 1.432, 15.521], [3.691, 4.027, 16.976], [5.519, 9.675, 18.024], [7.426, 9.344, 19.35], [6.029, 6.51, 15.952], [4.856, 8.19, 15.606], [0.106, 6.569, 15.501], [9.859, 6.235, 11.932], [1.446, 9.088, 18.212], [7.521, 2.225, 10.584], [1.209, 7.026, 13.57], [5.426, 3.032, 17.722], [2.484, 8.51, 14.89], [2.074, 6.93, 16.241], [3.996, 0.753, 12.068], [3.533, 7.792, 19.647], [4.957, 4.873, 15.35], [5.137, 3.222, 13.924]]}, "structure_after_r2SCAN": {"cell_angstrom": [10.5, 10.5, 29.0], "elements": "O Si Si Si O O O Si O O O O O O O Si O O Si Si O O Si O O Si O O Si O Si O Si O Si O O O Si O O O O O Si Si O O O Si O O O O Si O O Si O O O O O Si O Si O Si Si Si O O O O Hf O O O Hf Hf O Hf O Hf Hf O O Hf O O O O Hf O O O O Hf Hf O O O Hf O O Hf O O O O Hf O Hf Hf O O Hf Hf Hf O O O O O O O O O Hf O O Hf Hf Hf Hf O O O O Hf O O O O O Tm O Tm O Tm Tm O Tm O O Tm O O Tm O O O O Tm", "tags": "00010101100101010011101101110001011110000001000010010101011110101100010112121211111222221212111212222222112122211212121121221211112122121122211111111111111111111111", "positions_angstrom": [[7.743, 0.365, 5.484], [9.655, 6.299, 8.103], [7.18, 1.645, 6.36], [8.625, 6.818, 11.05], [1.966, 5.513, 5.687], [2.931, 4.004, 9.702], [10.245, 7.582, 7.318], [1.936, 8.994, 10.168], [0.818, 10.109, 10.598], [6.762, 8.245, 5.29], [7.498, 1.3, 7.938], [9.61, 1.798, 10.239], [8.402, 5.485, 7.453], [3.393, 10.872, 15.715], [0.429, 5.288, 8.025], [2.555, 1.646, 15.125], [3.124, 0.401, 6.711], [3.268, 7.054, 7.449], [0.995, 6.659, 12.007], [3.203, 4.451, 11.239], [5.864, 9.288, 11.87], [9.973, 4.476, 5.733], [5.946, 5.295, 10.486], [8.327, 8.357, 11.453], [5.882, 6.712, 7.278], [8.441, 4.89, 15.162], [8.051, 0.321, 12.405], [7.275, 10.389, 10.04], [1.796, 0.036, 7.581], [5.55, 1.588, 6.16], [4.544, 6.226, 8.036], [1.281, 7.607, 10.696], [3.195, 3.532, 8.127], [9.116, 6.776, 9.516], [2.759, 1.673, 12.126], [3.359, 3.186, 12.302], [6.585, 2.678, 12.288], [1.057, 1.199, 8.475], [6.973, 10.341, 8.487], [4.412, 6.795, 5.151], [4.245, 4.676, 7.653], [9.366, 8.758, 5.299], [4.045, 2.17, 8.236], [2.002, 5.377, 11.767], [7.913, 9.271, 5.879], [8.308, 4.665, 6.056], [7.144, 5.593, 5.252], [2.264, 9.379, 8.626], [1.637, 1.926, 11.013], [2.872, 6.86, 5.871], [5.365, 10.351, 8.129], [5.02, 6.324, 9.572], [7.734, 9.245, 7.528], [3.48, 8.959, 10.658], [6.051, 6.814, 5.666], [2.19, 1.192, 13.564], [7.751, 3.126, 6.03], [7.402, 9.662, 11.558], [8.177, 6.5, 15.235], [10.093, 4.741, 14.978], [7.438, 4.028, 14.28], [1.903, 3.441, 7.115], [7.198, 6.054, 11.235], [0.908, 4.65, 6.592], [6.526, 4.001, 9.762], [4.269, 9.615, 11.897], [0.64, 10.018, 6.61], [0.274, 8.526, 6.119], [4.538, 0.976, 7.278], [0.552, 1.155, 10.062], [1.712, 7.989, 5.481], [4.741, 4.994, 11.612], [5.903, 0.919, 20.144], [2.088, 6.382, 21.887], [9.39, 10.436, 15.947], [10.061, 2.886, 21.68], [3.626, 9.049, 13.205], [2.088, 9.882, 21.89], [5.042, 2.802, 19.48], [4.905, 6.68, 19.484], [8.418, 4.27, 16.701], [9.013, 2.724, 19.856], [9.138, 10.133, 17.833], [3.554, 9.881, 23.287], [6.218, 1.138, 22.186], [7.334, 2.889, 21.888], [4.806, 6.387, 21.703], [6.218, 8.136, 22.186], [7.48, 10.174, 15.44], [4.849, 1.135, 23.66], [6.234, 6.451, 17.841], [7.664, 4.638, 23.704], [10.458, 9.936, 19.44], [3.473, 1.404, 19.216], [7.204, 2.769, 19.045], [7.331, 9.888, 21.891], [8.841, 8.285, 19.6], [3.554, 2.88, 23.288], [8.811, 2.886, 23.268], [10.103, 8.136, 23.635], [7.663, 1.139, 23.703], [10.059, 6.385, 21.68], [3.553, 6.381, 23.285], [4.806, 9.886, 21.704], [8.782, 0.797, 20.032], [10.436, 3.179, 16.378], [2.406, 8.13, 23.704], [3.526, 6.304, 18.091], [2.406, 4.631, 23.703], [4.849, 8.132, 23.661], [0.974, 1.131, 22.168], [3.334, 3.052, 15.133], [1.721, 2.989, 19.17], [0.974, 4.631, 22.166], [0.914, 1.19, 20.069], [2.406, 1.131, 23.708], [7.07, 4.596, 18.174], [8.811, 6.385, 23.268], [5.454, 10.478, 15.928], [10.132, 2.606, 18.248], [10.104, 4.633, 23.636], [5.861, 4.811, 20.006], [10.102, 1.136, 23.636], [4.849, 4.635, 23.662], [0.85, 8.0, 20.034], [4.807, 2.888, 21.705], [5.675, 1.662, 14.774], [0.14, 6.692, 17.773], [1.959, 7.688, 18.152], [6.008, 8.312, 20.047], [2.089, 2.88, 21.89], [9.784, 6.566, 19.59], [0.973, 8.132, 22.166], [8.81, 9.886, 23.268], [4.323, 10.148, 19.6], [7.333, 6.386, 21.889], [1.659, 3.798, 17.274], [0.094, 9.105, 15.186], [7.664, 8.136, 23.702], [6.218, 4.637, 22.186], [10.059, 9.886, 21.68], [0.752, 4.498, 20.07], [8.602, 4.93, 19.475], [3.417, 3.96, 19.298], [1.122, 1.598, 15.868], [7.579, 1.725, 13.931], [9.19, 1.856, 15.394], [3.644, 4.55, 16.81], [5.545, 10.194, 17.924], [7.396, 9.883, 19.255], [6.046, 6.968, 15.728], [4.865, 8.664, 15.536], [0.104, 6.954, 15.404], [9.883, 6.232, 11.903], [1.384, 9.594, 18.045], [7.537, 2.281, 10.52], [1.198, 7.254, 13.486], [5.368, 3.56, 17.581], [2.442, 9.003, 14.835], [2.078, 7.393, 16.142], [4.014, 0.737, 11.714], [3.511, 8.334, 19.472], [4.941, 5.33, 15.188], [5.186, 3.627, 13.804]]}, "notes_on_the_results": {"known_limit": "Where our DFT code holds a lanthanide's 4f shell in the core, it uses pslibrary's PAW files with an added f projector. That projector was set by agreement with VASP, so a repeat in VASP isn't wholly independent. "}, "run_times": ["melt and quench of 2 cells with the learned potential PET-MAD, 64 runs (164 atoms): 2,026 to 4,630 s each on 4 vCPUs (AMD EPYC, Intel Xeon).", "r²SCAN relaxation in our DFT code, 127 runs (164 atoms): 117 to 1,345 s each on 16 vCPUs (AMD EPYC, Intel Xeon).", "HSE06 single point in our DFT code, 4 runs (164 atoms): 503 to 930 s each on 16 vCPUs (AMD EPYC, Intel Xeon)."]}